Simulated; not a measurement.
{"series": "Selective deposition: MoO₂Cl₂ [dichlorodioxomolybdenum], after each inhibitor, on two surfaces. The first is TiN(111), with a full layer of O in the places of the next N, and H on one O in three, and the second is amorphous HfO₂ with 6.7 OH per nm²", "what_changes": "the inhibitor", "about": "These values are gathered from the members' own records, and the series may have further members that aren't given here. A pair of members is compared in the methods that have both. The methods disagree on it if two put it in opposite orders, each by more than any stated margin, and it's otherwise too close to tell if one is within that margin. Signs are counted likewise. A percentage is null where the mean size is within the margin. Agreement between methods doesn't show that they're right.", "quantities": [{"quantity": "the inhibitor's binding energy on the first clean surface less that on the second, in eV, which is negative where the first binds it more strongly", "methods_and_checks": ["Plane-wave PAW DFT, on periodic slabs. Learned potentials quenched any glass and proposed the poses and paths, and r²SCAN+rVV10 refined the lowest, so it gives the structures, bond lengths and charges. The other functionals' energies are single points on those structures, with hybrids only where the slab has a gap. A lower pose or path may exist, and only a few sorts of first reaction were searched. This method's transition states missed our check against measurements: r²SCAN+rVV10 put 18 of 19, mostly of small molecules on silicon and metals, lower against the gas than experiments do, and was off by 0.38 eV on average (76% of their mean size, or 3.7 decades in a rate at 250 °C), and rev-vdW-DF2 by 0.30 eV (59%). A second check judged r²SCAN+rVV10's mean errors by pass marks that we fixed beforehand. Its measurements are mostly of small molecules, and its desorptions mostly of weakly bound ones, near 200 K. The 55 free-energy barriers to desorption from metals were 22% off, mostly too high, which passes, but is no better than guessing one value for all (rev-vdW-DF2 was 30% off, mostly too low, and misses). Without Au and Ag r²SCAN+rVV10's error is 32%, which would miss. The 31 on bare oxides and graphite were 18% off, which passes (rev-vdW-DF2 was 29% off, and misses). The 20 prefactors of desorption were 1.5 decades off, mostly too high, which only just passes, but is no better than guessing one value for all. The 16 free-energy barriers to a first reaction on metals were 26% off, mostly too low, which misses (rev-vdW-DF2 was 26% off, mostly too low, and misses). The 14 free-energy barriers to a layer's decomposition on metals were 51% off, mostly too high, which misses, and is no better than guessing one value for all (rev-vdW-DF2 was 50% off, and misses). The worst was four times too high, in a perfect layer that left its fragments no free site, and 3 more layers gave no value. The 10 chances that a precursor reacts at a collision were 4.2 decades off, too high in 8, which misses, and is no better than guessing one value for all (rev-vdW-DF2 was 4.0 decades off, too high in 8, and misses). About half of those references are our estimates from the dose that saturates a face, whereas the calculation is for its best site. The 12 chances that H₂ or CH₄ reacts at a collision with a metal were 1.6 decades off, too high in 12, which passes (rev-vdW-DF2 was 1.0 decades off, too high in 10, and passes). The 43 full layers' densities were 27% off, which misses. On metals the outcome was right for 42 of 43 molecules that react on heating, and 18 of 27 that leave whole, which misses. Another 5 of its slowest cases hadn't ended. No rate was checked for a precursor of Mo, Ru or Hf, on a native oxide, or for any precursor on a layer. These are calculated steps on ideal slabs, and no forecast of whether or where a film grows, even where the methods agree. A rule that we built on such steps called 22 of 50 published cases of selective deposition rightly (44%), where always saying “no selectivity” gets 25. Our oxidised TiN ends in a closed, ordered layer, in which each O is bonded to three Ti, with no terminal OH or open Ti. In r²SCAN+rVV10 at 250 °C, eight inhibitors reacted 3 to 26 decades more slowly on it than on our amorphous TiO₂, so a real, disordered oxide on TiN may be far more reactive."], "members": [{"member": "AcOH [acetic acid]", "r²SCAN+rVV10": 0.36, "rev-vdW-DF2": 0.25, "optB88-vdW": 0.32}, {"member": "BuPO₃H₂ [butylphosphonic acid]", "r²SCAN+rVV10": 0.58, "rev-vdW-DF2": 0.41, "optB88-vdW": 0.54}, {"member": "BuSH [butanethiol]", "r²SCAN+rVV10": 0.24, "rev-vdW-DF2": 0.16, "optB88-vdW": 0.21}, {"member": "EtOH [ethanol]", "r²SCAN+rVV10": 0.41, "rev-vdW-DF2": 0.3, "optB88-vdW": 0.36}, {"member": "Hacac [acetylacetone (enol)]", "r²SCAN+rVV10": 0.35, "rev-vdW-DF2": 0.21, "optB88-vdW": 0.3}, {"member": "Si(nPr)(OMe)₃ [trimethoxy(propyl)silane]", "note": "Its binding on oxidised TiN has these doubts. One of the face's protons moved to, or well towards, another atom under the bound molecule. The binding includes that, and no barrier to it was searched for.", "r²SCAN+rVV10": 0.29, "rev-vdW-DF2": 0.03, "optB88-vdW": 0.14}, {"member": "SiMe₂(NMe₂)₂ [bis(dimethylamino)dimethylsilane]", "r²SCAN+rVV10": 0.03, "rev-vdW-DF2": -0.13, "optB88-vdW": -0.06}, {"member": "SiMe₃(NMe₂) [(dimethylamino)trimethylsilane]", "r²SCAN+rVV10": -0.03, "rev-vdW-DF2": -0.23, "optB88-vdW": -0.15}, {"member": "aniline", "r²SCAN+rVV10": 0.49, "rev-vdW-DF2": 0.32, "optB88-vdW": 0.39}], "agreement": {"margin": 0.05, "all methods": {"on_each_member's_sign": {"agree": 6, "disagree": 0, "too_close_to_tell": 3}, "on_each_pair's_order": {"agree": 31, "disagree": 0, "too_close_to_tell": 5}}, "rev-vdW-DF2 against r²SCAN+rVV10": {"on_each_member's_sign": {"agree": 6, "disagree": 0, "too_close_to_tell": 3}, "on_each_pair's_order": {"agree": 31, "disagree": 0, "too_close_to_tell": 5}, "mean_difference": -0.156, "mean_absolute_difference_as_percent_of_the_mean_size": 50.4, "mean_absolute_difference_in_changes_between_members_as_percent_of_their_mean_size": 27.0}, "optB88-vdW against r²SCAN+rVV10": {"on_each_member's_sign": {"agree": 7, "disagree": 0, "too_close_to_tell": 2}, "on_each_pair's_order": {"agree": 32, "disagree": 0, "too_close_to_tell": 4}, "mean_difference": -0.0744, "mean_absolute_difference_as_percent_of_the_mean_size": 24.1, "mean_absolute_difference_in_changes_between_members_as_percent_of_their_mean_size": 20.8}}}]}